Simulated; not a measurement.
{"formula": "Ba2Bi2O7", "space_group": "Imma", "property": "refractive index and optical absorption", "method": {"name": "r²SCAN by independent particles, moved to HSE06's gap, without excitons, local fields, phonons or spin–orbit coupling", "program": "dft", "known_error": "In our tests on 54 crystals with direct gaps over 1.2 eV, it missed the refractive index measured below the gap by 3% on average, while Abbe numbers were about a quarter too high, and absorption near the edge was often only half the measured."}, "notes": ["If p, d or f levels of Bi form a band edge, spin–orbit coupling mixes them, which can brighten a weak or forbidden transition, though not one that parity forbids, and can shrink the spread between polarisations.", "The onsets share the error of HSE06's gap. In our tests on 150 semiconductors to which it gave 1 to 4 eV, HSE06 missed the measured gap by 0.3 eV on average, and was up to about 1 eV too narrow in ionic ones.", "Coordinates of k are in the reciprocal axes of the conventional cell.", "The remaining notes are on the crystal's structure and ground state.", "The ground state's two gaps alone don't show whether spin–orbit coupling has inverted the bands."], "caution": "Some of these results are doubtful; see the notes after them.", "structure": {"cell": {"a": 8.012, "b": 11.04, "c": 8.174}, "sites": [["Ba", "4a", 0, 0, 0], ["Ba", "4c", 0.25, 0.25, 0.25], ["Bi", "4b", 0, 0, 0.5], ["Bi", "4d", 0.25, 0.25, 0.75], ["O", "4e", 0, 0.25, 0.8511], ["O", "8h", 0, 0.0916, 0.2851], ["O", "16j", 0.204, 0.1192, 0.5674]], "relaxed_in": "r²SCAN", "starting_structure": "a guess, made by putting other elements into another crystal's structure, and relaxing or resizing it with learned potentials"}, "values": {"refractive_index_at_long_wavelengths": 2.19, "electronic_permittivity": 4.81, "refractive_index_at_589_nm": 2.46, "refractive_index_at_589_nm_by_polarisation": {"along a": 2.47, "along b": 2.51, "along c": 2.4}, "birefringence_at_long_wavelengths": 0.031, "birefringence_at_589_nm": 0.104, "abbe_number": null, "onset_of_direct_absorption_at_1_per_μm_eV": 2.03, "onset_above_band_gap_eV": 0.6, "onset_of_direct_absorption_at_10_per_μm_eV": 2.75, "direct_absorption_at_589_nm_per_μm": 1.6, "efficiency_of_an_ideal_solar_cell_0.5_μm_thick_by_direct_absorption_percent": 15.7}, "ground_state": {"method": "r²SCAN", "program": "dft", "energy_above_hull_meV_per_atom": 0, "magnetic_order": "none"}, "notes_on_the_results": {"notes": ["Every transition is moved up by 0.81 eV, which makes the least direct gap 1.69 eV, as in HSE06. The band gap in HSE06 is 1.43 eV, and without phonons nothing is absorbed between the two.", "The transition across r²SCAN's least direct gap, at a point near k = (0, 0, 0.07), is forbidden or nearly so: its Kane energy 2|p|²/m is under 0.01 eV. The first transition at that point whose mean Kane energy is 1 eV or more lies 2.69 eV higher.", "Direct absorption that is under 1 per μm, but can still matter in a thick piece, begins at the least direct gap of 1.69 eV.", "Some polarisation reaches 1 per μm at 1.86 eV, and at 2.13 eV all of them do, a spread of 0.27 eV. By axis, it is first reached at 2.02 eV along a, 2.13 eV along b and 1.86 eV along c.", "Up to 9 eV, the mean ε₂, smoothed, has peaks of 2.8 at 4.3 eV, 3.2 at 6.3 eV and 3.3 at 6.9 eV.", "Light of 589 nm lies above the direct gap, so the index there is the real part of a complex one, which we haven't tested and which can change fast with the wavelength. The mean index rises by 0.1234 from 656 to 486 nm, for an Abbe number of 11.8, which doesn't count, since the crystal absorbs at or near those wavelengths.", "Sunlight (AM1.5G) offers 31.6 mA/cm² above the band gap of 1.43 eV, of which a film 500 nm thick on a mirror, with no reflection at its front, absorbs 15.3. With only the radiative loss of a perfect absorber with that gap, a film's efficiency would be 15.7%.", "The remaining notes are on the crystal's structure and ground state.", "At its size, the gap in r²SCAN is typically 20 to 40% too narrow, by our tests, and can be under half the real one."]}, "run_times": {"this_property": ["HSE06 single point with band energies (22 atoms, 48 k-points, bands at 3 k-points): 11 min on 16 vCPUs (AMD EPYC).", "r²SCAN single point with independent-particle optics, 2 runs (22 atoms, 108 k-points): 35 s (1 k-point for the optics, 50 empty bands) and 19 min (94 empty bands) on 4 vCPUs.", "Together these used 4.3 vCPU-hours."]}}